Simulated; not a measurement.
{"formula": "Cr2(SO4)3", "space_group": "P2_1/c", "property": "Bader charges", "method": {"name": "r²SCAN+U (U = 1 eV on Cr), with Bader's analysis of the density", "program": "our DFT code", "known_error": "In our tests on over 100 crystals, our DFT code's and VASP's mean charges of an element differed by 0.01 e in the median, and by about 0.3 e at most, in perchlorates, where our DFT code's match a calculation with all the electrons."}, "notes": ["A Bader charge is not an oxidation state: in a salt it's usually smaller, and in an alloy it also counts how the atoms share the space.", "Our own script averages the atoms' charges, and gives any maximum of the density on a bond between two like atoms of a non-metal or metalloid to those atoms.", "The remaining notes are on the crystal's structure and ground state.", "In our tests on oxides, the gap in r²SCAN with a U missed measured ones by 0.5 eV on average, and was about as often too wide as too narrow.", "r²SCAN+U can choose the wrong magnetic order, or give one to a crystal that really has none."], "caution": "The crystal's structure or ground state is in some doubt; see the notes after the results.", "structure": {"cell": {"a": 8.205, "b": 8.499, "c": 14.015, "beta": 124.85}, "sites": [["Cr", "4e", 0.1313, 0.0335, 0.3839], ["Cr", "4e", 0.3671, 0.0354, 0.1141], ["S", "4e", 0.0366, 0.6171, 0.6457], ["S", "4e", 0.2551, 0.1196, 0.6519], ["S", "4e", 0.4548, 0.7477, 0.9929], ["O", "4e", 0.0343, 0.7249, 0.1881], ["O", "4e", 0.1133, 0.5023, 0.7405], ["O", "4e", 0.1206, 0.0792, 0.686], ["O", "4e", 0.1566, 0.0906, 0.5273], ["O", "4e", 0.1692, 0.0742, 0.9486], ["O", "4e", 0.1678, 0.6145, 0.6051], ["O", "4e", 0.2611, 0.6731, 0.9462], ["O", "4e", 0.2986, 0.2109, 0.1764], ["O", "4e", 0.3865, 0.1318, 0.4409], ["O", "4e", 0.437, 0.023, 0.7185], ["O", "4e", 0.4546, 0.6875, 0.3947], ["O", "4e", 0.4863, 0.628, 0.5747]], "relaxed_in": "r²SCAN+U (U = 1 eV on Cr)", "starting_structure": "a calculated one from the Alexandria database"}, "values": {"mean_charges_e": {"Cr": 2.04, "S": 4.15, "O": -1.38}, "mean_basin_volumes_Å3": {"Cr": 7.7, "S": 3.3, "O": 14.6}}, "ground_state": {"method": "r²SCAN+U", "program": "our DFT code", "energy_above_hull_meV_per_atom": 0, "magnetic_order": "antiferromagnetic", "kind_of_order_is_decided_in_this_method": false}, "notes_on_the_results": {"notes": ["The remaining notes are on the crystal's structure and ground state.", "The magnetic order is undecided, since the lowest states are too close to rank with confidence.", "The gap depends on the order: in r²SCAN+U and on the same k-points, another state, with a net moment of 6.0 μB per formula unit, has a gap that is 0.20 eV narrower."]}, "run_times": {"this_property": ["Our DFT code, r²SCAN+U single point with Bader charges (68 atoms, 60 k-points, spin-polarised): 3.6 min on 16 vCPUs (AMD EPYC)."]}}